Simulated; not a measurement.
{"formula": "Cs2Ni3F8", "space_group": "C2/m", "property": "relaxed structure and formation energy", "method": {"name": "r²SCAN+U (U = 2.4 eV on Ni)", "program": "dft", "known_error": "On oxides and halides with a U in our tests, it missed measured formation enthalpies by 0.03 eV per atom and volumes by 1% on average. Its competing phases and elements may have used any of our builds. Put on one zero, their energies agreed within 0.13 meV per atom in nine of ten, but about one magnetic run in fifty ended in another state."}, "notes": ["A learned potential took the relaxation's first steps, and DFT finished it. No distortion of lower symmetry was looked for, except any that an order of spins or orbitals brings, so the crystal may be unstable against one.", "The hull is built from a list of measured and predicted phases of these elements, in the same method. Most of those were relaxed by a learned potential and then loosely by DFT, which in a few left the potential's cell as it was.", "The energies of the metals with a U, and of O₂, F₂ and Cl₂, each have a shift that is fitted to measured formation enthalpies.", "In our tests on fluorides of Cr and Co, the method favoured the metal's higher valence by about 0.2 eV per metal atom, which bears on the energy above the hull.", "A label such as Ni1 counts that element's sites, in the structure's order.", "The formation energy is relative to bcc Cs, Ni's fitted energy and F₂'s fitted energy.", "Our list of phases has no other structure of this formula, so none was compared.", "In our tests on five chlorides and bromides, the gap in r²SCAN with a U was up to 1.5 eV too narrow. We have tested no fluoride, whose gap may be several eV too narrow.", "r²SCAN+U can choose the wrong magnetic order, or give one to a crystal that really has none."], "caution": "Some of these results are doubtful; see the notes after them.", "values": {"formation_energy_eV_per_atom": -2.503, "energy_above_hull_meV_per_atom": 50, "band_gap_eV": 4.85, "gap_is_direct": false, "least_direct_gap_eV": 4.86, "density_g_per_cm3": 4.43, "volume_Å3_per_atom": 17.14, "magnetic_order": "ferrimagnetic", "kind_of_order_is_decided_in_this_method": false, "net_moment_μB_per_formula_unit": 2.0, "dimensions_of_bonding": 3, "is_polar": false, "nearest_neighbours_Å": {"Ni–F": 1.99, "Cs–F": 2.8}, "neighbours": {"Cs": "6 F at 2.80 to 3.14 Å [1 more F at 3.74 Å]", "Ni1": "6 F (4 at 1.99 and 2 at 2.08 Å) [NiF₆ octahedron, angles 80 to 100°]", "Ni2": "6 F (2 at 1.99, 2 at 2.01 and 2 at 2.11 Å) [NiF₆ octahedron, angles 79 to 100°]", "F1": "3 Ni (1 at 2.08 and 2 at 2.11 Å) and 1 Cs at 2.93 Å", "F2": "2 Ni at 2.01 Å (100° apart) and 1 Cs at 2.80 Å", "F3": "2 Ni at 1.99 Å (104° apart) and 2 Cs at 2.83 and 3.14 Å"}, "shortest_distances_of_other_pairs_Å": {"Ni–Ni": 3.07, "Cs–Cs": 3.87, "Cs–Ni": 3.99}, "lowest_mixture_of_other_formulas": [{"formula": "CsNiF3", "space_group": "R-3m", "share_of_atoms": 0.769, "formation_energy_eV_per_atom": -2.626, "structure_is_from": "the Materials Project"}, {"formula": "NiF2", "space_group": "P4_2/mnm", "share_of_atoms": 0.231, "formation_energy_eV_per_atom": -2.309, "structure_is_from": "the Materials Project"}], "energy_above_that_mixture_meV_per_atom": 50}, "structure": {"cell": {"a": 13.901, "b": 6.248, "c": 5.392, "beta": 107.94}, "sites": [["Cs", "4i", 0.2735, 0, 0.8141], ["Ni", "2a", 0, 0, 0], ["Ni", "4h", 0, 0.2547, 0.5], ["F", "4i", 0.0796, 0, 0.3959], ["F", "4i", 0.4111, 0, 0.5293], ["F", "8j", 0.0786, 0.219, 0.8752]], "relaxed_in": "r²SCAN+U (U = 2.4 eV on Ni)", "before_relaxation": {"source": "a calculated one from the Alexandria database", "space_group": "C2/m", "cell": {"a": 13.927, "b": 6.339, "c": 5.461, "beta": 108.13}, "sites": [["Cs", "4i", 0.2752, 0, 0.8151], ["Ni", "2a", 0, 0, 0], ["Ni", "4h", 0, 0.2551, 0.5], ["F", "4i", 0.0806, 0, 0.3964], ["F", "4i", 0.4099, 0, 0.5259], ["F", "8j", 0.079, 0.218, 0.8751]]}}, "notes_on_the_results": {"notes": ["The lowest orders that were compared lie within 1 meV per magnetic atom of each other, so in this method the crystal would order only below about 10 K, if at all, unless other pairs of spins couple more strongly.", "Through its 6 F, each Ni shares edges with 4 Ni. That count leaves out Cs.", "The relaxed crystal is itself among the listed phases, one from Alexandria.", "The magnetic order is undecided, since the lowest states are too close to rank with confidence.", "Occupations of the d shells' natural orbitals, out of 1 for each spin, with U = 2.4 eV on Ni: Ni1, majority 1.00 × 5 and minority 1.00 × 3, 0.12, 0.09; Ni2, majority 1.00 × 5 and minority 1.00 × 3, 0.11, 0.09.", "The band gap is indirect, from the zone-boundary point k = (0, 0, 0.5) to a point near k = (0, 0.27, 0). Both edges of the gap belong to the minority spin. The least direct gap within one spin lies at the zone-boundary point k = (0, 0, 0.5). Here k is in the reciprocal axes of the conventional cell."]}, "run_times": {"relaxation_and_ground_state": ["The learned potential PET-OMat, first guess at the structure, which DFT may not use (13 atoms): 10 s on 4 vCPUs (AMD EPYC).", "r²SCAN+U single point, 9 runs (13 atoms): from 6 s (48 k-points, light settings) to 21 s (48 k-points, spin-polarised, light settings) on 4 vCPUs, summing to 1.9 min.", "r²SCAN+U single point, 13 runs (spin-polarised): from 6 s (26 atoms, 24 k-points, light settings) to 21 s (26 atoms, 30 k-points, light settings) on 16 vCPUs, summing to 2.5 min.", "r²SCAN+U relaxation (13 atoms, 48 k-points, spin-polarised, 5 steps): 23 s on 16 vCPUs (Intel Xeon).", "r²SCAN+U single point with band energies (13 atoms, 160 k-points, bands at 90 k-points, spin-polarised): 12 s on 16 vCPUs (AMD EPYC).", "r²SCAN+U single point with band energies (13 atoms, 160 k-points, bands at 41 k-points, spin-polarised): 30 s on 4 vCPUs (Intel Xeon 6975P-C).", "Together these used 59 vCPU-minutes."]}}